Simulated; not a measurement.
{"formula": "Sc2S3", "space_group": "C2/m", "property": "surface energy and band edges", "of": {"face": "(1 3 1)", "termination": "Sc2S3, with Sc2S3 at 2.61 Å beneath it as cut"}, "method": {"name": "r²SCAN on a slab, with HSE06 for the band edges that are marked so", "program": "dft", "known_error": "In our tests on ten faces, ionisation energies were on average 0.4 eV off in HSE06 and 0.8 in r²SCAN, and up to 1.1 and 1.7 too low (MgO), and seven faces' affinities 0.3 and 0.4 eV off on average, and up to 0.9 and 1.2; the surface energy is untested."}, "notes": ["The cut breaks 9.8 Sc–S (2.55 to 2.62 Å) bonds per nm², for the two new faces together.", "The slab is bare and stoichiometric. A learned potential (PET-OMat) chose its cut and starting positions, from which r²SCAN relaxed it, with its middle held. A reconstruction may have been missed.", "The remaining notes are on the crystal's structure and ground state.", "The gap in r²SCAN is typically 20 to 30% too narrow, by our tests."], "values": {"surface_energy_J_per_m2": 0.56, "ionisation_energy_eV": 5.75, "electron_affinity_eV": 4.44, "ionisation_energy_hse06_eV": 6.06, "electron_affinity_hse06_eV": 4.15, "gap_at_face_eV": 1.31, "tensile_surface_stress_averaged_over_directions_N_per_m": 0.9, "outer_atoms_move_out_from_slab_middle_A": {"S": {"least": -0.06, "greatest": 0.3}, "Sc": -0.15}}, "structure": {"cell": {"a": 6.404, "b": 11.076, "c": 6.37, "beta": 109.55}, "sites": [["Sc", "2a", 0, 0, 0], ["Sc", "2d", 0, 0.5, 0.5], ["Sc", "4g", 0, 0.3328, 0], ["S", "4i", 0.2622, 0, 0.7556], ["S", "8j", 0.2487, 0.338, 0.7595]], "relaxed_in": "r²SCAN", "starting_structure": "a calculated one from the Materials Project", "slab": {"atoms": 60, "thickness_A": 15.6, "surface_cell": {"a": 8.24, "b": 10.44, "gamma": 71.8}}}, "ground_state": {"method": "r²SCAN", "program": "dft", "energy_above_hull_meV_per_atom": 0, "magnetic_order": "none"}, "run_times": {"this_property": ["The learned potential PET-OMat, first guess at the structure, which DFT may not use (10 atoms): 6 s on 4 vCPUs (Intel Xeon).", "The learned potential PET-OMat, screening and relaxations of candidate slabs, 3 runs (at most 128 atoms): from 30 s (1 face) to 6.7 min (17 faces) on 16 vCPUs, summing to 7.9 min.", "r²SCAN relaxation in a fixed cell, 6 runs (cell with vacuum): from 12 s (30 atoms, 9 k-points, 5 steps) to 29 s (60 atoms, 6 k-points, 5 steps) on 16 vCPUs (AMD EPYC), summing to 1.9 min.", "r²SCAN single point, 7 runs (cell with vacuum): from 10 s (30 atoms, 16 k-points) to 19 s (60 atoms, 6 k-points) on 16 vCPUs (AMD EPYC), summing to 94 s.", "r²SCAN single point, 5 runs: from 9 s (10 atoms, 60 k-points) to 27 s (40 atoms, 4 k-points, cell with vacuum) on 4 vCPUs (AMD EPYC), summing to 77 s.", "r²SCAN single point with band energies, 3 runs (cell with vacuum): from 23 s (40 atoms, 16 k-points, bands at 20 k-points) to 41 s (60 atoms, 6 k-points, bands at 17 k-points) on 16 vCPUs (AMD EPYC), summing to 95 s.", "r²SCAN single point with band energies, 2 runs (10 atoms, bands at 1 k-point): 7 s (36 k-points) and 8 s (80 k-points) on 4 vCPUs (AMD EPYC).", "HSE06 single point with band energies (10 atoms, 80 k-points, bands at 2 k-points): 17 s on 16 vCPUs (AMD EPYC).", "HSE06 single point, 3 runs (4 k-points, cell with vacuum): from 18 s (30 atoms) to 47 s (40 atoms) on 16 vCPUs (AMD EPYC), summing to 1.9 min.", "Together these used 4.1 vCPU-hours.", "These runs were for 3 cuts of its faces together."]}}